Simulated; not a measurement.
{"material": "amorphous SiO₂/largely crystalline HfO₂ with an oxide layer of 75% Ge and 25% Dy", "family": "dipole layers between amorphous silica and largely crystalline hafnia", "design": {"dopant": "Dy", "codopant": "Ge", "share": 75}, "added_cations_1e14_per_cm2": {"Dy": 1.81, "Ge": 5.44}, "method": "Learned potentials made this structure. NEP89 quenched the two films, and PET-MAD relaxed them, and then, with every mass set to 25 u, melted the middle of the stack at 5000 K, held it at 3200 K for 4.5 ps, cooled it to 1400 K in 9 ps and then to 100 K, and relaxed it. r²SCAN in our DFT code at 500 eV (PAW, Γ point, dipole correction) then relaxed it for up to 12 steps, towards 0.12 eV/Å. Atoms tagged 0 stayed where the potentials put them, and those tagged 2 moved as one body. The undoped stacks' and crystalline oxides' values were calculated beforehand in our DFT code, with the same PAW files. A threshold shift is the vacuum step of a blank, which is the same stack with a layer of HfO₂, less this stack's. The learned potential is poor for open 4f shells, so it melted Y in place of Dy, and only the DFT relaxation tells the two apart. There Dy is trivalent, with its 4f electrons held in the core, so their levels are left out of the gap.", "check_against_measurements": "This method missed its check: for six elements, differences between mean shifts were 0.32 V off, where 0.25 was allowed and predicting no change gives 0.44. That supports a large change's direction, and not its size. The other quantities are unchecked. Measured with Dy alone, in other stacks: about −0.25 V from a 1 nm cap, of which an unknown share reached the interface (Van Elshocht et al., Journal of Vacuum Science and Technology B 27, 209, 2009). No measured shift was compared for Ge.", "limits": "There is no silicon channel, gate metal or fixed charge, and the layer was put at the interface by hand. The potentials have no explicit long-range electrostatics. PET-MAD's energies favour large dipoles more than r²SCAN's do, so it probably exaggerates differences between layers. The slab's free faces can set its gap. The melt's height is fixed by an assumed volume for each oxide, which the added thickness mostly repeats.", "note": "This is one small glass. Its step scatters from glass to glass by 0.6 to 1.2 V, depending on the layer, so only the mean of many is a prediction. A state's shares are as our DFT code divides it among the atoms, and another division would give other shares.", "caution": "Some of these results are doubtful; see the notes after them.", "zero_of_the_shifts": "The blank only adds HfO₂ to HfO₂, which should shift nothing, yet its vacuum step lies 0.26 ± 0.05 V from that of the stack with no layer, for an unknown cause. So the zero of these shifts is unsure by about that much, and those from the blank were mostly more negative than the measured ones. This layer's mean shift is negative from the blank and positive from the stack with no layer, so the calculation doesn't show which way it moves a threshold.", "threshold_shift_of_all_cells_V": {"mean": -0.14, "standard_error": 0.072, "cells": 127, "mean_from_the_stack_with_no_layer": 0.128}, "r2SCAN": {"vacuum_step_hafnia_less_silica_eV": -1.228, "slab_gap_eV": 3.626, "highest_filled_state_shares": {"O": 0.95, "Si": 0.0, "Hf": 0.03, "Ge": 0.0, "Dy": 0.02}, "lowest_empty_state_shares": {"O": 0.58, "Si": 0.04, "Hf": 0.07, "Ge": 0.3, "Dy": 0.02}, "threshold_shift_V": -0.364, "largest_force_left_eV_per_angstrom": 0.469, "dopants": {"Dy": {"effective_coordination_number": 4.9, "oxygen_bond_angstrom": 2.249, "share_of_its_oxygens_on_Si": 0.09, "share_of_its_oxygens_on_Hf": 0.73}, "Ge": {"effective_coordination_number": 4.2, "oxygen_bond_angstrom": 1.797, "share_of_its_oxygens_on_Si": 0.36, "share_of_its_oxygens_on_Hf": 0.56}}, "Si_O_Si_bridges": 43, "oxygens_on_one_Si": 10, "O_O_bonds": 0}, "structure_from_the_learned_potentials": {"cell_angstrom": [10.5, 10.5, 29.0], "elements": "O O O Si O Si O Si O O O Si Si O Si O Si O O Si O O O Si Si O O O Si Si O Si O Si O Si O Si O Si O O Si O Si O O O O Si O O O O O O O O O O Si O Si O Si O O O O O Si O O O O O Hf O Hf Hf Hf Hf O O O O Hf O O Hf O O Hf O O Hf O O Hf O O O Hf O O O O Hf O Hf Hf O O O Hf O Hf O Hf O Hf O O Hf O O O O O O O O O O Hf Hf O Hf O Hf O O Hf O O O O O O O O Ge Dy O O O O O O Ge O Ge O Ge Ge Ge Dy", "tags": "00010110010111000001011011011100011010101001101101001010110000110101000111112111221121212222221222112111212122122211121211122221211211212212211211111111111111111111111", "positions_angstrom": [[5.747, 2.725, 7.577], [1.735, 3.892, 5.609], [0.318, 4.396, 7.755], [6.254, 3.034, 9.089], [6.294, 5.914, 7.438], [4.108, 3.916, 11.301], [1.96, 0.437, 11.257], [0.259, 4.372, 6.128], [9.318, 0.576, 5.347], [4.89, 5.055, 12.097], [5.131, 6.697, 5.342], [9.664, 7.586, 10.777], [0.258, 5.265, 9.141], [3.785, 2.688, 12.31], [8.843, 1.992, 6.007], [10.344, 5.91, 5.725], [7.461, 5.685, 8.54], [9.013, 8.357, 5.987], [1.593, 8.544, 7.711], [6.676, 7.745, 10.675], [6.5, 4.325, 5.387], [6.833, 6.369, 9.846], [9.966, 0.521, 12.557], [5.953, 2.95, 5.988], [1.608, 7.943, 9.204], [4.123, 8.48, 18.626], [3.918, 0.04, 8.574], [0.301, 4.033, 10.165], [0.503, 6.49, 13.332], [4.276, 8.935, 8.971], [9.634, 3.344, 5.517], [9.035, 6.769, 6.189], [1.346, 0.962, 8.38], [1.156, 4.026, 11.518], [4.878, 0.535, 11.455], [6.416, 5.857, 5.808], [9.621, 6.151, 9.985], [2.049, 9.017, 6.228], [6.698, 1.677, 9.878], [10.226, 0.905, 8.41], [6.172, 7.318, 12.173], [4.352, 7.884, 7.68], [3.193, 3.701, 6.337], [1.491, 6.324, 9.062], [5.618, 6.072, 13.085], [0.735, 9.336, 5.371], [3.019, 8.388, 9.864], [4.61, 6.624, 14.261], [9.304, 1.963, 7.576], [6.375, 1.159, 11.404], [8.743, 6.346, 7.762], [9.842, 10.011, 7.684], [0.672, 5.023, 12.679], [4.4, 3.028, 5.424], [8.215, 8.3, 10.71], [3.531, 5.275, 6.818], [4.989, 3.598, 9.967], [2.625, 4.444, 10.967], [7.236, 1.981, 5.672], [2.794, 10.474, 6.336], [9.833, 9.723, 6.083], [7.792, 6.409, 5.234], [0.466, 1.101, 11.403], [6.05, 4.198, 16.369], [3.943, 6.858, 6.444], [10.049, 1.061, 10.036], [7.516, 4.09, 8.856], [10.1, 7.377, 12.323], [2.828, 7.73, 5.631], [3.059, 2.506, 7.459], [2.815, 0.906, 7.689], [7.332, 10.481, 12.051], [0.572, 3.217, 18.24], [5.42, 0.236, 19.518], [9.315, 5.579, 19.823], [2.236, 7.825, 20.209], [0.459, 5.592, 23.336], [9.242, 3.461, 16.403], [7.408, 1.305, 19.653], [0.519, 1.573, 19.641], [2.21, 8.257, 22.231], [7.458, 5.593, 23.336], [6.572, 7.718, 17.875], [6.715, 5.259, 13.993], [7.459, 6.846, 21.752], [0.167, 5.915, 17.567], [9.208, 8.256, 22.234], [3.53, 0.33, 17.18], [7.456, 4.122, 21.948], [5.705, 3.006, 22.238], [0.457, 9.372, 21.948], [9.207, 4.445, 23.763], [7.46, 0.341, 23.342], [7.456, 1.595, 21.76], [5.612, 2.688, 20.055], [0.458, 0.34, 23.342], [5.713, 9.694, 23.763], [2.208, 4.443, 23.766], [6.95, 3.308, 14.79], [3.849, 3.001, 17.971], [7.461, 9.374, 21.945], [9.328, 0.359, 19.783], [7.459, 6.651, 19.611], [9.202, 2.829, 20.077], [5.703, 1.638, 23.714], [2.077, 0.287, 19.269], [2.206, 6.886, 23.704], [0.501, 6.872, 19.561], [5.708, 6.888, 23.706], [3.957, 5.593, 23.334], [2.388, 4.484, 17.504], [3.955, 4.12, 21.946], [9.206, 9.692, 23.766], [9.21, 1.636, 23.714], [2.586, 9.168, 17.559], [1.484, 8.053, 16.027], [3.923, 6.674, 19.655], [2.206, 1.633, 23.717], [9.076, 4.102, 18.438], [5.706, 4.447, 23.76], [3.731, 1.491, 19.453], [2.222, 2.682, 20.183], [1.678, 2.812, 15.98], [2.206, 3.003, 22.241], [0.458, 6.845, 21.751], [3.958, 6.846, 21.751], [2.211, 9.691, 23.761], [2.17, 5.558, 19.229], [9.21, 6.886, 23.708], [7.425, 2.727, 18.276], [5.937, 8.087, 20.198], [0.458, 1.593, 21.759], [4.297, 5.576, 17.847], [2.554, 5.5, 15.842], [9.206, 3.005, 22.24], [5.732, 4.028, 18.44], [3.955, 1.594, 21.759], [5.711, 8.257, 22.232], [0.699, 8.575, 18.371], [3.96, 0.34, 23.341], [3.963, 9.373, 21.948], [5.696, 5.5, 19.927], [9.375, 9.502, 18.213], [0.458, 4.12, 21.949], [8.404, 1.777, 14.574], [3.889, 8.026, 16.182], [9.146, 8.216, 16.644], [0.878, 2.544, 12.057], [1.986, 7.142, 13.551], [5.649, 8.745, 9.856], [10.205, 6.338, 14.742], [8.357, 1.088, 12.998], [3.579, 1.659, 15.49], [9.079, 8.094, 19.806], [3.078, 0.449, 13.841], [7.461, 5.313, 18.079], [0.336, 8.468, 10.063], [7.388, 10.125, 18.315], [5.477, 2.171, 14.752], [0.1, 2.381, 16.599], [7.076, 2.363, 12.383], [3.359, 0.959, 12.235], [10.386, 0.796, 17.399], [5.864, 9.152, 18.747], [10.459, 7.139, 16.275], [2.897, 7.075, 15.06], [5.719, 6.413, 16.263]]}, "structure_after_r2SCAN": {"cell_angstrom": [10.5, 10.5, 29.0], "elements": "O O O Si O Si O Si O O O Si Si O Si O Si O O Si O O O Si Si O O O Si Si O Si O Si O Si O Si O Si O O Si O Si O O O O Si O O O O O O O O O O Si O Si O Si O O O O O Si O O O O O Hf O Hf Hf Hf Hf O O O O Hf O O Hf O O Hf O O Hf O O Hf O O O Hf O O O O Hf O Hf Hf O O O Hf O Hf O Hf O Hf O O Hf O O O O O O O O O O Hf Hf O Hf O Hf O O Hf O O O O O O O O Ge Dy O O O O O O Ge O Ge O Ge Ge Ge Dy", "tags": "00010110010111000001011011011100011010101001101101001010110000110101000111112111221121212222221222112111212122122211121211122221211211212212211211111111111111111111111", "positions_angstrom": [[5.747, 2.725, 7.577], [1.735, 3.892, 5.609], [0.318, 4.396, 7.755], [6.302, 2.994, 9.086], [6.294, 5.914, 7.438], [4.159, 3.95, 11.269], [2.168, 0.578, 11.192], [0.259, 4.372, 6.128], [9.318, 0.576, 5.347], [4.917, 5.222, 11.851], [5.131, 6.697, 5.342], [9.656, 7.662, 10.641], [0.275, 5.281, 9.124], [3.933, 2.819, 12.437], [8.843, 1.992, 6.007], [10.344, 5.91, 5.725], [7.461, 5.685, 8.54], [9.013, 8.357, 5.987], [1.593, 8.544, 7.711], [6.712, 7.838, 10.55], [6.5, 4.325, 5.387], [6.844, 6.401, 9.828], [10.202, 0.434, 12.539], [5.953, 2.95, 5.988], [1.649, 7.938, 9.194], [4.064, 8.914, 18.19], [3.918, 0.04, 8.574], [0.304, 4.04, 10.135], [0.482, 6.608, 13.134], [4.278, 8.951, 8.942], [9.634, 3.344, 5.517], [9.035, 6.769, 6.189], [1.346, 0.962, 8.38], [1.164, 4.043, 11.478], [5.101, 0.672, 11.532], [6.416, 5.857, 5.808], [9.647, 6.186, 9.937], [2.049, 9.017, 6.228], [6.862, 1.691, 9.9], [10.226, 0.905, 8.41], [6.218, 7.496, 12.06], [4.352, 7.884, 7.68], [3.193, 3.701, 6.337], [1.528, 6.32, 9.067], [5.66, 6.192, 12.877], [0.735, 9.336, 5.371], [3.054, 8.38, 9.862], [4.595, 6.73, 14.005], [9.304, 1.963, 7.576], [6.626, 1.233, 11.466], [8.743, 6.346, 7.762], [9.842, 10.011, 7.684], [0.669, 5.107, 12.567], [4.4, 3.028, 5.424], [8.234, 8.407, 10.486], [3.531, 5.275, 6.818], [5.014, 3.485, 9.97], [2.649, 4.364, 10.914], [7.236, 1.981, 5.672], [2.794, 10.474, 6.336], [9.833, 9.723, 6.083], [7.792, 6.409, 5.234], [0.62, 1.11, 11.369], [5.922, 4.549, 15.98], [3.943, 6.858, 6.444], [10.121, 1.067, 10.05], [7.516, 4.09, 8.856], [10.009, 7.474, 12.192], [2.828, 7.73, 5.631], [3.059, 2.506, 7.459], [2.815, 0.906, 7.689], [7.552, 10.553, 12.162], [0.445, 3.648, 17.677], [5.361, 0.67, 19.087], [9.196, 6.007, 19.454], [2.175, 8.255, 19.73], [0.399, 6.031, 22.87], [9.067, 3.935, 15.935], [7.348, 1.735, 19.197], [0.421, 2.04, 19.136], [2.15, 8.696, 21.766], [7.398, 6.032, 22.87], [6.538, 8.17, 17.455], [6.813, 5.379, 13.69], [7.399, 7.284, 21.287], [-0.094, 6.394, 17.248], [9.148, 8.695, 21.769], [3.523, 0.738, 16.833], [7.396, 4.56, 21.483], [5.645, 3.444, 21.772], [0.397, 9.81, 21.483], [9.147, 4.884, 23.298], [7.4, 0.78, 22.876], [7.396, 2.034, 21.295], [5.563, 3.111, 19.613], [0.398, 0.779, 22.877], [5.653, 10.132, 23.298], [2.148, 4.882, 23.3], [7.2, 3.58, 14.704], [3.814, 3.348, 17.486], [7.401, 9.813, 21.479], [9.256, 0.797, 19.341], [7.389, 7.093, 19.175], [9.18, 3.285, 19.617], [5.643, 2.076, 23.249], [1.973, 0.719, 18.83], [2.146, 7.324, 23.238], [0.399, 7.335, 19.129], [5.648, 7.327, 23.24], [3.897, 6.032, 22.868], [2.292, 4.737, 17.176], [3.895, 4.559, 21.48], [9.146, 10.131, 23.301], [9.15, 2.074, 23.249], [2.542, 9.562, 17.086], [1.446, 8.352, 15.631], [3.842, 7.092, 19.201], [2.145, 2.072, 23.251], [9.052, 4.602, 18.009], [5.645, 4.886, 23.294], [3.638, 1.852, 18.992], [2.16, 3.153, 19.658], [1.55, 3.026, 15.486], [2.146, 3.442, 21.775], [0.398, 7.283, 21.285], [3.898, 7.284, 21.285], [2.15, 10.13, 23.296], [2.062, 5.993, 18.755], [9.15, 7.325, 23.242], [7.397, 3.169, 17.836], [5.884, 8.544, 19.746], [0.398, 2.032, 21.293], [4.25, 5.958, 17.469], [2.434, 5.741, 15.521], [9.146, 3.444, 21.774], [5.688, 4.443, 18.042], [3.895, 2.033, 21.293], [5.651, 8.696, 21.766], [0.63, 9.02, 17.9], [3.9, 0.779, 22.876], [3.903, 9.812, 21.482], [5.655, 5.94, 19.512], [9.309, 9.967, 17.747], [0.398, 4.559, 21.483], [8.934, 2.008, 14.522], [3.846, 8.324, 15.785], [9.092, 8.719, 16.128], [0.892, 2.575, 12.055], [1.96, 7.295, 13.23], [5.682, 8.826, 9.758], [10.176, 6.518, 14.534], [8.668, 1.154, 13.018], [3.788, 2.149, 15.208], [9.028, 8.532, 19.349], [3.259, 0.602, 13.849], [7.376, 5.762, 17.614], [0.373, 8.522, 9.998], [7.318, 10.574, 17.862], [5.904, 2.206, 14.798], [-0.114, 2.705, 15.94], [7.415, 2.441, 12.387], [3.538, 1.06, 12.235], [10.241, 1.242, 16.994], [5.801, 9.6, 18.295], [10.366, 7.565, 15.906], [2.86, 7.29, 14.744], [5.725, 6.781, 15.949]]}, "notes_on_the_results": {"known_limit": "Where our DFT code holds a lanthanide's 4f shell in the core, it uses pslibrary's PAW files with an added f projector. That projector was set by agreement with VASP, so a repeat in VASP isn't wholly independent. "}, "run_times": ["melt and quench of 2 cells with the learned potential PET-MAD, 64 runs (167 atoms): 2,056 to 4,812 s each on 4 vCPUs (AMD EPYC, Intel Xeon).", "r²SCAN relaxation in our DFT code, 127 runs (167 atoms): 103 to 2,742 s each on 16 vCPUs (AMD EPYC, Intel Xeon).", "HSE06 single point in our DFT code, 4 runs (167 atoms): 572 to 2,752 s each on 16 vCPUs (AMD EPYC, Intel Xeon)."]}